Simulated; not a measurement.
{"formula": "CaPtAl4", "space_group": "Cmcm", "property": "electric field gradients and quadrupole couplings", "method": {"name": "r²SCAN", "program": "dft", "known_error": "These runs use's own PAW data, which differ from the ground state's."}, "notes": ["The gradients are for atoms at rest. Vzz is the tensor's principal value of largest size. A coupling is the size of eQVzz/h, for the isotope's tabulated quadrupole moment Q (Stone, IAEA, INDC(NDS)-0833, 2021). A site's number counts its element's sites in the structure's order.", "Spin–orbit coupling is left out, which can move the gradients at and beside Pt. In our tests it moved some heavy elements' by next to nothing, and Bi's in Bi₂Se₃ by over half.", "We haven't compared a gradient at Pt with measurement, so the known error doesn't cover it."], "caution": "Some of these results are doubtful; see the notes after them.", "values": {"sites": {"Ca": {"Vzz_1e21_V_per_m2": 2.5, "asymmetry": 0.13, "isotope": "43Ca", "quadrupole_coupling_size_MHz": 2.47, "highest_NQR_line_MHz": 0.528}, "Pt": {"Vzz_1e21_V_per_m2": 7.13, "asymmetry": 0.28, "Vzz_axis": "along c"}, "Al1": {"Vzz_1e21_V_per_m2": -1.97, "asymmetry": 0.86, "isotope": "27Al", "quadrupole_coupling_size_MHz": 6.99, "highest_NQR_line_MHz": 1.89}, "Al2": {"Vzz_1e21_V_per_m2": -3.9, "asymmetry": 0.19, "isotope": "27Al", "quadrupole_coupling_size_MHz": 13.8, "highest_NQR_line_MHz": 4.12}, "Al3": {"Vzz_1e21_V_per_m2": 1.97, "asymmetry": 0.75, "isotope": "27Al", "quadrupole_coupling_size_MHz": 6.99, "highest_NQR_line_MHz": 1.93}}}, "structure": {"cell": {"a": 4.191, "b": 15.742, "c": 6.807}, "sites": [["Ca", "4c", 0, 0.3778, 0.25], ["Pt", "4c", 0, 0.7244, 0.25], ["Al", "4a", 0, 0, 0], ["Al", "4c", 0, 0.5694, 0.25], ["Al", "8f", 0, 0.1848, 0.0525]], "relaxed_in": "r²SCAN", "starting_structure": "a calculated one from the Open Quantum Materials Database"}, "ground_state": {"method": "r²SCAN", "program": "dft", "energy_above_hull_meV_per_atom": 71, "magnetic_order": "none"}, "notes_on_the_results": {"notes": ["At Pt, a coarser mesh of k-points changes the gradient by 10%.", "By Löwdin's projections in the DFT code, Pt's d orbitals hold 9.03 electrons, and dxy + dx²−y² − (dxz + dyz)/2 − dz² is −0.01, with z along the axis of Vzz. These counts move charge from anions to cations, so they compare only between sites with like neighbours, and to about 0.03 electron. A positive imbalance makes Vzz more positive, but uneven p orbitals, which aren't counted, often outweigh it.", "The gradient at Pt is what is left of large parts that cancel.", "At Ca, Al1, Al2 and Al3, a coarser mesh of k-points may change the gradient by up to a quarter, or by 0.04 × 10²¹ V/m² where it is small.", "Where the asymmetry is near 1, Vzz's sign and axis say little."]}, "run_times": {"this_property": ["r²SCAN single point with electric field gradients (12 atoms, 800 k-points): 93 s on 4 vCPUs (Intel Xeon).", "r²SCAN single point with electric field gradients on a coarser k-mesh as a check (12 atoms, 384 k-points): 34 s on 4 vCPUs (Intel Xeon).", "r²SCAN single point (12 atoms, 384 k-points): 23 s on 4 vCPUs (AMD EPYC).", "Together these used 10 vCPU-minutes."]}}